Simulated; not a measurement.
{"formula": "CaWO4", "space_group": "I4_1/a", "property": "relaxed structure and ground state", "method": {"name": "MS2", "program": "VASP 6.6.1", "in_general": "The crystal is relaxed with density functional theory in VASP, a plane-wave PAW code, using MS2, a meta-GGA functional, with spin. DFT starts from a learned potential's guess (PET-MAD or PET-OMat) where that lies near the starting structure, and from the starting structure too where the guess goes far. A few collinear magnetic orders are tried wherever a moment survives, and the relaxation keeps the starting symmetry unless such an order lowers it. All this is at 0 K, for perfectly ordered crystals, without zero-point energy, spin–orbit coupling, a Hubbard U or long-range dispersion forces. VASP gives the energies, forces and stresses, and our own optimiser moves the atoms and the cell, with the stress corrected for the finite cutoff. In our tests, runs on one structure settled in states up to 0.17 eV per atom apart, and volumes were up to 8% too small."}, "structure": {"origin_choice": 2, "cell": {"a": 5.244, "c": 11.337}, "sites": [["Ca", "4a", 0, 0.25, 0.125], ["W", "4b", 0, 0.25, 0.625], ["O", "16f", 0.1533, 0.0084, 0.7112]], "relaxed_in": "MS2", "starting_structure": "a measured one from the Crystallography Open Database", "before_relaxation": {"space_group": "I4_1/a", "origin_choice": 2, "cell": {"a": 5.243, "c": 11.374}, "sites": [["Ca", "4a", 0, 0.25, 0.125], ["W", "4b", 0, 0.25, 0.625], ["O", "16f", 0.1488, 0.0038, 0.7159]]}}, "values": {"volume_Å3_per_atom": 12.99, "density_g_per_cm3": 6.13, "formation_energy_eV_per_atom": -2.68, "band_gap_eV": 4.41, "least_direct_gap_eV": 4.41, "magnetic_order": "none"}, "measured": ["Measured at an unlisted temperature: a = 5.243 Å and c = 11.374 Å (Hazen et al., Journal of Physics and Chemistry of Solids, 1985; COD 9009627). The relaxed volume is 0.3% smaller. In the measured cell, the relaxed fractional coordinates put every atom within 0.07 Å of its measured place."], "notes_on_the_results": {"notes": ["Relaxed CaWO₄: space group I4_1/a, 12 atoms in the primitive cell, 12.99 Å³ per atom, 6.13 g/cm³", "Neighbours: Ca has 8 O (4 at 2.43 and 4 at 2.47 Å) [CaO₈ triangular dodecahedron]. W has 4 O at 1.79 Å [WO₄ tetrahedron, angles 107 to 114°]. O has 1 W at 1.79 Å and 2 Ca at 2.43 and 2.47 Å. The shortest Ca–W distance is 3.71 Å, Ca–Ca 3.86 Å and W–W 3.86 Å.", "Formation energy: −2.680 eV per atom, from fcc Ca (space group Fm-3m), bcc W (space group Im-3m) and O₂ molecules.", "Magnetism: no moments survive from a start with parallel spins.", "Band gap (MS2): 4.41 eV, direct, at Γ."]}, "run_times": {"this_calculation": ["VASP, MS2 single point, 2 runs (12 atoms): 2.4 min (128 k-points) and 3.6 min (32 k-points, spin-polarised, light settings) on 4 vCPUs.", "The learned potential PET-OMat, finite-difference Hessian to precondition DFT's relaxation (12 atoms): 9 s on 4 vCPUs (AMD EPYC).", "VASP, MS2 relaxation (12 atoms, 32 k-points, 4 steps): 3.0 min on 4 vCPUs (AMD EPYC).", "VASP, MS2 single point with band energies (12 atoms, 75 k-points, bands at 83 k-points): 5.8 min on 4 vCPUs (AMD EPYC).", "Together these used 60 vCPU-minutes."]}}